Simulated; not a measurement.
{"formula": "La8Ge5As", "space_group": "I-4", "property": "Bader charges", "method": {"name": "r²SCAN, with Bader's analysis of the density", "program": "our DFT code", "known_error": "In our tests on over 100 crystals, our DFT code's and VASP's mean charges of an element differed by 0.01 e in the median, and by about 0.3 e at most, in perchlorates, where our DFT code's match a calculation with all the electrons."}, "notes": ["A Bader charge is not an oxidation state: in a salt it's usually smaller, and in an alloy it also counts how the atoms share the space.", "Our own script averages the atoms' charges, and gives any maximum of the density on a bond between two like atoms of a non-metal or metalloid to those atoms.", "Electrons between the atoms, as in an electride, count as an atom's unless the density has a maximum there."], "structure": {"cell": {"a": 9.37, "c": 9.36}, "sites": [["La", "8g", 0.0656, 0.3156, 0.9399], ["La", "8g", 0.0677, 0.1841, 0.309], ["Ge", "2a", 0, 0, 0], ["Ge", "8g", 0.1255, 0.2489, 0.625], ["As", "2c", 0, 0.5, 0.25]], "relaxed_in": "r²SCAN", "starting_structure": "a calculated one from the Alexandria database"}, "values": {"mean_charges_e": {"La": 1.39, "Ge": -1.87, "As": -1.77}, "mean_basin_volumes_Å3": {"La": 24.9, "Ge": 35.4, "As": 34.7}}, "ground_state": {"method": "r²SCAN", "program": "our DFT code", "energy_above_hull_meV_per_atom": 6, "magnetic_order": "none"}, "run_times": {"this_property": ["Our DFT code, r²SCAN single point with Bader charges (14 atoms, 6×6×6 k-mesh): 24 s on 16 vCPUs (AMD EPYC)."]}}